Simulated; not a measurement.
{"title": "A matched pair for the selective deposition of HfO₂: HfCl₄, with no inhibitor, on H-covered Ru and on SiO₂", "precursor": "HfCl₄ [hafnium tetrachloride]", "series": ["Selective deposition: HfCl₄ [hafnium tetrachloride], with no inhibitor, on two surfaces. The first is each member in turn, and the second is amorphous SiO₂ with 4.1 OH per nm²", "Selective deposition: each precursor, with no inhibitor, on two surfaces. The first is Ru(0001), with a full layer of H in fcc hollows, and the second is amorphous SiO₂ with 4.1 OH per nm²"], "method": "Plane-wave PAW DFT, on periodic slabs. Learned potentials quenched any glass and proposed the poses and paths, and r²SCAN+rVV10 refined the lowest, so it gives the structures, bond lengths and charges. The other functionals' energies are single points on those structures, with hybrids only where the slab has a gap. A lower pose or path may exist, and only a few sorts of first reaction were searched.", "known_errors": "Such calculations failed our test of whether they predict a measured selectivity. A kinetic rule, which we fixed beforehand, turned their energies into a call of growth on one surface, on the other, or with no selectivity. It was right for 22 of 50 published cases (44%), where always saying “no selectivity” is right for 25. Of the 25 selective cases it got 6 and had 3 backwards, and it called 9 of the other 25 selective. Where all the functionals agreed it was right for 19 of 38. On 24 further cases it got 11, as does that same guess. This tests the slabs, the energies and that rule together, and says nothing of any one energy's accuracy. The simpler comparisons of rates that are given here weren't tested themselves, and neither they nor the methods' agreement should be read as a forecast of whether or where a film grows. Each surface is one small, ideal patch, which is taken to stay as it is. A rate is that of the most reactive site that was found, however scarce, so a face with few such sites can seem as reactive as one with many. Steps, grain boundaries, dirt, later reactions, the precursor's decomposition in the gas and the growth of nuclei are left out, so a ratio of first steps' rates isn't a film's selectivity. This method's transition states missed our check against measurements: r²SCAN+rVV10 put 18 of 19, mostly of small molecules on silicon and metals, lower against the gas than experiments do, and was off by 0.38 eV on average (76% of their mean size, or 3.7 decades in a rate at 250 °C), and rev-vdW-DF2 by 0.30 eV (59%). A second check judged r²SCAN+rVV10's mean errors by pass marks that we fixed beforehand. Its measurements are mostly of small molecules, and its desorptions mostly of weakly bound ones, near 200 K. The 55 free-energy barriers to desorption from metals were 22% off, mostly too high, which passes, but is no better than guessing one value for all (rev-vdW-DF2 was 30% off, mostly too low, and misses). Without Au and Ag r²SCAN+rVV10's error is 32%, which would miss. The 31 on bare oxides and graphite were 18% off, which passes (rev-vdW-DF2 was 29% off, and misses). The 20 prefactors of desorption were 1.5 decades off, mostly too high, which only just passes, but is no better than guessing one value for all. The 16 free-energy barriers to a first reaction on metals were 26% off, mostly too low, which misses (rev-vdW-DF2 was 26% off, mostly too low, and misses). The 14 free-energy barriers to a layer's decomposition on metals were 51% off, mostly too high, which misses, and is no better than guessing one value for all (rev-vdW-DF2 was 50% off, and misses). The worst was four times too high, in a perfect layer that left its fragments no free site, and 3 more layers gave no value. The 10 chances that a precursor reacts at a collision were 4.2 decades off, too high in 8, which misses, and is no better than guessing one value for all (rev-vdW-DF2 was 4.0 decades off, too high in 8, and misses). About half of those references are our estimates from the dose that saturates a face, whereas the calculation is for its best site. The 12 chances that H₂ or CH₄ reacts at a collision with a metal were 1.6 decades off, too high in 12, which passes (rev-vdW-DF2 was 1.0 decades off, too high in 10, and passes). The 43 full layers' densities were 27% off, which misses. On metals the outcome was right for 42 of 43 molecules that react on heating, and 18 of 27 that leave whole, which misses. Another 5 of its slowest cases hadn't ended. No rate was checked for a precursor of Mo, Ru or Hf, on a native oxide, or for any precursor on a layer. The SiO₂ slab isn't in its lowest form. The values here count from the slab as it was prepared, unless they say otherwise.", "definitions": "Energies are electronic ones, in eV, with no zero-point term. A binding energy, a top and a reaction energy count from the surface and the molecule apart, and are negative where they lie lower. A reaction's top is its highest saddle, or what stands in for one, and its products may lie higher still. Its barrier is that top above the whole molecule's bound state, as it's given. No barrier was searched between that state and the gas or a path's start, so the desorption barrier is taken as the binding's size. A reaction's values are those of the site where its path was followed, and its product may lie lower at another. A table of the fastest reaction's rates takes each method's own fastest at each temperature. A star marks what is bound to the surface, and ·H a molecule or ligand that has taken up a hydrogen.", "rates": {"about": "Rates are by transition-state theory, from each named method's energies on r²SCAN+rVV10's structures, with a value for each temperature. The spread is the range of the methods' logarithms. rev-vdW-DF2 and optB88-vdW are close kin, so their agreement shows little. Gases are ideal, with their translation, rigid rotation, symmetry number and spin. Calculated vibrations are r²SCAN+rVV10's harmonic ones, of the whole molecule and of the surface's light atoms that it engages. A small imaginary one counts as real, and any under 50 cm⁻¹ is raised to that. Every site is taken to cover 0.2 nm², to match the calculated one, to ignore its neighbours and to trap each molecule that strikes it while it's empty. Desorption follows from that by detailed balance. “At once” marks a constant over kT/h, about 10¹³ s⁻¹, where this theory fails and no spread is given. A reaction's rate is how fast an unreacted site is converted for good, if that were its only reaction. A product can fall back until its by-product leaves, or until a further step uses it up, which is assumed to take a second. Only the time that a site spends unreacted is counted, so a rate can exceed that step's. The rate includes the wait for a molecule, so it can't exceed the collisions, and methods that all reach that limit may still differ on the barrier. Tunnelling, other conformers and a weakly bound molecule's free gliding are left out, so the spread isn't the whole error. These are single steps on an ideal face, and not rates of growth.", "celsius": [150, 250, 350], "pressures_Pa": {"precursor": 10}}, "surfaces": {"H-covered Ru": {"is": "Ru(0001), with a full layer of H in fcc hollows", "work_function_eV": {"r²SCAN+rVV10": 5.07}}, "SiO₂": {"is": "amorphous SiO₂ with 4.1 OH per nm²", "note": "This is one patch of 1.5 nm² of one glass, whose sites differ from each other and from other patches'. It has strained small rings, and hollows about 5 Å deep.", "slab's_band_edges_from_the_vacuum_eV": {"r²SCAN+rVV10": {"highest_filled": -8.15, "lowest_empty": -1.93}, "HSE06-D3(BJ)": {"highest_filled": -9.09, "lowest_empty": -1.75}}}}, "precursor_on_the_clean_surfaces": {"H-covered Ru": {"cell": "1.01 nm², 80 atoms before the gas, 3×3 k-points and 510 eV", "doubts": ["A ligand's leaving with one of the face's H wasn't among the sorts that were searched, and its top might be lower."], "whole_molecule": {"held_by": "no bond or hydrogen bond, going by distances", "shortest_distances_Å": {"its Cl to the face's Ru": 3.91}, "bader_charge_of_the_bound_molecule_e": -0.02, "binding_energy_eV": {"r²SCAN+rVV10": -0.5, "rev-vdW-DF2": -0.4, "optB88-vdW": -0.54, "spread": "0.14 eV (28%)"}, "vibrations": "calculated", "desorption": {"log10_prefactor_per_second_at_250_C": 16.1, "log10_rate_constant_per_second": {"r²SCAN+rVV10": [11.4, 12.3, 12.9], "rev-vdW-DF2": [12.6, "at once", "at once"], "optB88-vdW": [10.9, 11.9, 12.6], "spread": [1.7, null, null]}}}, "fastest_reaction_by_r²SCAN+rVV10_at_250_C": {"equation": "HfCl₄ → HfCl₃* + Cl*", "doubts": ["Some of these results are doubtful; see the notes after them."], "sort": "scission of its Hf–Cl bond", "lengths_at_its_top_Å": {"Hf–Cl, parting": 3.21}, "bader_charge_of_the_gas's_atoms_at_its_end_e": 0.05, "barrier_eV": {"r²SCAN+rVV10": 0.93, "rev-vdW-DF2": 1.04, "optB88-vdW": 1.12, "spread": "0.19 eV (20%)"}, "top_eV": {"r²SCAN+rVV10": 0.43, "rev-vdW-DF2": 0.64, "optB88-vdW": 0.58, "spread": "0.21 eV (49%)"}, "reaction_energy_eV": {"r²SCAN+rVV10": -0.26, "rev-vdW-DF2": -0.02, "optB88-vdW": -0.04, "spread": "0.24 eV (92%)"}, "vibrations": "calculated", "log10_prefactor_per_second_at_250_C": 11.8, "notes_on_the_results": {"doubts": ["By r²SCAN+rVV10 at 250 °C its product mostly falls back, so its rate rests on the assumed further step, and would be higher if that is quicker, as when its parts move apart on the metal or one of them desorbs.", "Its reaction energy is that of a lower form of the product, to which no way was calculated."]}}, "log10_rate_of_the_fastest_reaction_per_site_per_second": {"r²SCAN+rVV10": [-11.1, -11.5, -11.7], "rev-vdW-DF2": [-14.0, -13.8, -13.6], "optB88-vdW": [-13.7, -13.6, -13.5], "spread": [2.9, 2.3, 1.9]}}, "SiO₂": {"cell": "1.45 nm², 101 atoms before the gas, 1×1 k-points and 540 eV", "whole_molecule": {"held_by": "2 bonds between its Hf and the face's O and 2 hydrogen bonds between its Cl and the face's H", "shortest_distances_Å": {"its Hf to the face's O": 2.32, "its Cl to the face's H": 2.36}, "its_most_stretched_bond": "Hf–Cl, by 6%", "bader_charge_of_the_bound_molecule_e": -0.04, "binding_energy_eV": {"r²SCAN+rVV10": -1.32, "rev-vdW-DF2": -1.03, "optB88-vdW": -1.28, "HSE06-D3(BJ)": -1.36, "ωB97M-V": -1.44, "spread": "0.41 eV (31%)"}, "vibrations": "calculated", "desorption": {"log10_prefactor_per_second_at_250_C": 17.4, "log10_rate_constant_per_second": {"r²SCAN+rVV10": [3.0, 5.7, 7.6], "rev-vdW-DF2": [6.4, 8.5, 9.9], "optB88-vdW": [3.5, 6.2, 8.0], "HSE06-D3(BJ)": [2.5, 5.4, 7.3], "ωB97M-V": [1.6, 4.6, 6.7], "spread": [4.8, 3.9, 3.2]}}}, "fastest_reaction_by_r²SCAN+rVV10_at_250_C": {"equation": "O–H* + HfCl₄ → O–HfCl₃* + HCl", "sort": "exchange of its Cl with the face's O–H", "lengths_at_its_top_Å": {"O–H, parting": 1.39, "H–Cl, forming": 1.43, "Hf–O, forming": 2.1}, "barrier_eV": {"r²SCAN+rVV10": 0.59, "rev-vdW-DF2": 0.57, "optB88-vdW": 0.59, "HSE06-D3(BJ)": 0.63, "ωB97M-V": 0.72, "spread": "0.15 eV (25%)"}, "top_eV": {"r²SCAN+rVV10": -0.73, "rev-vdW-DF2": -0.47, "optB88-vdW": -0.69, "HSE06-D3(BJ)": -0.73, "ωB97M-V": -0.72, "spread": "0.26 eV (36%)"}, "reaction_energy_with_the_by_product_in_the_gas_eV": {"r²SCAN+rVV10": -0.56, "rev-vdW-DF2": -0.43, "optB88-vdW": -0.59, "HSE06-D3(BJ)": -0.66, "ωB97M-V": -0.67, "spread": "0.24 eV (43%)"}, "desorption_barrier_of_the_by_product_eV": {"r²SCAN+rVV10": 0.5, "rev-vdW-DF2": 0.4, "optB88-vdW": 0.49, "HSE06-D3(BJ)": 0.43, "ωB97M-V": 0.49, "spread": "0.10 eV (20%)"}, "vibrations": "calculated", "log10_prefactor_per_second_at_250_C": 12.5}, "log10_rate_of_the_fastest_reaction_per_site_per_second": {"r²SCAN+rVV10": [4.2, 4.1, 4.0], "rev-vdW-DF2": [4.1, 3.7, 3.1], "optB88-vdW": [4.2, 4.1, 4.0], "HSE06-D3(BJ)": [4.2, 4.1, 4.0], "ωB97M-V": [4.1, 4.1, 4.0], "spread": [0.1, 0.4, 0.9]}}}, "comparison": {"about": "These are calculated steps on ideal slabs, and no forecast of whether or where a film grows, even where the methods agree. A rule that we built on such steps called 22 of 50 published cases of selective deposition rightly (44%), where always saying “no selectivity” gets 25. What follows comes from the same states as the rates above. The precursor's uptake is how often an empty site gains it for at least a second. Where the bound molecule stays that long, every collision is assumed to count, less any that a calculated saddle before that state turns back. Otherwise it's the collisions times the chance of its likeliest reaction that leaves its central atom there. It has a range where a product can fall back or carry that atom off, or where the whole molecule, if it ignored its neighbours, would fill most sites but leaves within a second, as the further step that uses that state up takes a second or no time. Where r²SCAN+rVV10 has a by-product leave within that second, its calculated exit is the further step, and gives no range.", "log10_of_the_precursor's_uptake_on_H-covered Ru_over_that_on_SiO₂": {"r²SCAN+rVV10": ["-15.2 to -11.0", "-15.6 to -9.7", "-15.7 to -8.8"], "rev-vdW-DF2": ["-18.1 to -13.4", "-17.4 to -11.3", "-16.7 to -9.5"], "optB88-vdW": ["-17.9 to -12.7", "-17.7 to -11.1", "-17.5 to -10.0"], "spread": [2.9, 2.1, 1.8]}, "at_250_C": "By r²SCAN+rVV10, on H-covered Ru the precursor is taken up by reacting (HfCl₄ → HfCl₃* + Cl*), at under 10^-10 s⁻¹, or at about 10^-6 s⁻¹ if that product, which can fall back, is used up at once. On H-covered Ru every H is taken to stay, but some may leave as H₂ at this temperature, and the uptake at the freed atoms, which is left out, could be far faster and so overturn any lead of the other face's. On SiO₂ the precursor is taken up by reacting (O–H* + HfCl₄ → O–HfCl₃* + HCl), at about 10^4 s⁻¹. Its calculated uptake is at least tenfold faster on SiO₂ by all 3 methods."}, "run_times": {"about": "Measured hours of all the calculations that this pair draws on, most of which other records share. A card is a GPU.", "programs": ["dft", "dft", "PET-MAD-S 1.6.0", "simple-dftd3 1.7"], "r²SCAN+rVV10": {"core_hours": 130.23}, "rev-vdW-DF2": {"core_hours": 15.26}, "optB88-vdW": {"core_hours": 11.78}, "HSE06-D3(BJ)": {"core_hours": 0.09, "card_hours": 0.02}, "ωB97M-V": {"core_hours": 0.2, "card_hours": 0.05}, "searches, and other runs": {"core_hours": 60.04, "card_hours": 0.03}}}